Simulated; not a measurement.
{"formula": "Tb3CoGaS7", "space_group": "P6_3", "property": "magnetic ground state among collinear orders", "method": {"name": "r²SCAN", "program": "our DFT code", "known_error": "On insulators without a U in our tests, it told rightly whether a magnet has a net moment or is an antiferromagnet in 124 of 135, missed measured ordered moments by 0.4 μB on average, and gave an order to 9 of 22 that really have none. Its competing phases and elements may have used one too. Put on one zero, their energies agreed within 0.13 meV per atom in nine of ten, but about one magnetic run in fifty ended in another state."}, "notes": ["The moments are spins alone, and a site's is that within a sphere whose radius is about 0.4 of its atom's shortest bond.", "A label such as S3 counts that element's sites, in the structure's order.", "Tb is calculated as trivalent, with its 4f electrons held in the core, so their moment and levels are left out. Its PAW file is pslibrary's, regenerated with an added f projector that was set by agreement with VASP."], "caution": "Some of these results are doubtful; see the notes after them.", "values": {"magnetic_order_without_4f_moments": "antiferromagnetic", "kind_of_order_is_decided_in_this_method": false, "net_moment_without_4f_moments_μB_per_formula_unit": 0.0, "site_moments_without_4f_moments_μB": {"Co": [2.43, -2.43], "S3": [0.11, -0.11]}, "list_of_orders": [{"order": "the ground state's order (spins opposed in none of the Co–Co pairs at 3.08 Å and 2/3 at 9.62 Å)", "energy_meV_per_magnetic_atom": -1.2}, {"order": "spins opposed in half of the Co–Co pairs at 3.08 Å and none at 9.62 Å", "energy_meV_per_magnetic_atom": -1.2}, {"order": "parallel spins", "energy_meV_per_magnetic_atom": 0}, {"order": "spins opposed in all of the Co–Co pairs at 3.08 Å and none at 9.62 Å", "energy_meV_per_magnetic_atom": 0.4}]}, "structure": {"cell": {"a": 9.619, "c": 6.15}, "sites": [["Tb", "6c", 0.1561, 0.3769, 0], ["Co", "2a", 0, 0, 0.1747], ["Ga", "2b", "1/3", "2/3", 0.5739], ["S", "2b", "1/3", "2/3", 0.2093], ["S", "6c", 0.0885, 0.5673, 0.7301], ["S", "6c", 0.1021, 0.2351, 0.4094]], "relaxed_in": "r²SCAN", "starting_structure": "a measured one from the Crystallography Open Database"}, "ground_state": {"method": "r²SCAN", "program": "our DFT code", "energy_above_hull_meV_per_atom": 24}, "notes_on_the_results": {"notes": ["By their coarse meshes of k-points, the list's energies can be several meV off.", "The magnetic order is undecided, since the orders that were compared may have ended in different structures or states. The values are for the one that ends lowest. Spins are parallel out to 9.23 Å, and opposed in 2/3 of the Co–Co pairs at 9.62 Å and in 2/3 at 10.10 Å. The spins form alternating (100) layers, 8.3 Å apart.", "This is the lowest state found from 16 collinear starts. The list's distances and energies, per Co, are from rougher runs with fewer k-points, on one structure close to the final one. With the two compared states relaxed and with the full k-points, this state lies 1.4 meV per Co below parallel spins.", "Parallel spins gain 156 meV per Co over the state to which they first led, and 16.4 over their best final run, when they are relaxed from this order's own structure. The comparison of the orders is with that state.", "In its magnetic order, a distortion shifts atoms by up to 0.02 Å, which is averaged out in the structure that is given.", "Without a U, the gap in r²SCAN of a compound with moments on an open d shell can be several times too narrow."]}}